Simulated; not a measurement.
{"material": "amorphous Si₆₂Mg₃₈ oxynitride with 55% N", "nominal_atomic_percent": {"Mg": 16.74, "N": 30.78, "O": 25.18, "Si": 27.31}, "how_its_cells_were_made": "The learned potential PET-MAD-S 1.6 cooled 6 melts of about 101 atoms (starting temperature 3500 to 4100 K) at 76 to 90 K/ps, with its pressure corrected to DFT's, to 45% of their starting temperature, and then to 300 K in a few ps. VASP, in r²SCAN+rVV10 without spin, then relaxed each glass's atoms and volume at 0 K. Springs kept the hot anions from pairing. So fast a quench leaves more disorder than a real glass has, and the composition may really crystallise or unmix.", "cell": "Number 4 of 6. One cell's values scatter about the glass's.", "atoms_in_the_cell": {"Mg": 17, "N": 32, "O": 25, "Si": 28}, "structure": {"method": "A learned potential's quench, last relaxed in r²SCAN+rVV10 by our DFT code.", "cubic_cell_side_angstrom": 10.448, "positions_angstrom": {"Mg": [[0.52, 9.73, 4.74], [4.09, 4.59, 4.83], [1.04, 4.3, 2.51], [2.26, 6.79, 3.4], [9.9, 4.7, 7.59], [7.4, 8.27, 1.93], [0.19, 7.59, 5.99], [0.78, 2.54, 9.37], [3.23, 7.12, 6.27], [2.83, 9.52, 3.01], [1.85, 8.81, 0.18], [9.46, 5.71, 4.22], [9.91, 1.91, 6.54], [5.94, 10.08, 9.98], [9.13, 9.08, 10.09], [6.81, 4.68, 2.77], [0.66, 0.92, 1.86]], "N": [[4.94, 3.78, 3.1], [8.87, 0.51, 7.91], [3.39, 5.5, 9.08], [10.31, 1.26, 4.64], [9.22, 7.79, 1.24], [5.0, 6.5, 5.17], [7.51, 5.14, 4.61], [6.12, 6.33, 9.36], [2.68, 4.98, 1.41], [6.0, 3.96, 6.27], [7.82, 10.12, 2.86], [6.41, 1.88, 1.51], [4.1, 7.96, 2.98], [0.36, 6.5, 2.7], [0.85, 9.44, 2.56], [8.23, 8.27, 8.44], [4.75, 9.37, 5.46], [0.1, 5.66, 5.95], [3.67, 2.8, 7.71], [6.55, 2.35, 8.76], [3.73, 7.4, 0.15], [2.89, 5.13, 6.46], [9.41, 8.27, 4.28], [2.8, 1.15, 5.38], [7.95, 0.39, 0.0], [1.14, 6.92, 10.39], [7.58, 4.66, 0.85], [4.28, 7.89, 7.81], [4.56, 1.12, 10.0], [1.11, 1.29, 7.74], [5.04, 3.95, 0.25], [9.23, 2.89, 9.52]], "O": [[3.75, 2.24, 1.72], [1.62, 2.32, 3.03], [5.43, 1.45, 6.21], [9.81, 3.83, 3.51], [10.16, 4.85, 0.68], [5.72, 6.24, 1.62], [0.26, 9.35, 6.76], [8.68, 5.54, 8.98], [4.88, 0.87, 3.63], [5.86, 8.74, 0.92], [7.76, 2.42, 4.33], [2.19, 4.94, 4.08], [1.94, 8.01, 4.99], [0.45, 9.71, 9.5], [1.74, 1.67, 0.3], [1.18, 3.2, 5.67], [3.05, 10.11, 1.18], [7.22, 6.45, 6.91], [8.72, 3.41, 6.56], [9.2, 1.74, 2.1], [1.25, 4.11, 8.39], [6.17, 9.86, 7.92], [7.71, 9.64, 5.83], [3.58, 0.02, 7.6], [6.72, 8.1, 3.9]], "Si": [[7.57, 3.63, 5.46], [8.17, 1.6, 9.16], [2.56, 6.04, 0.06], [7.56, 6.72, 8.47], [4.46, 0.62, 5.18], [8.84, 4.36, 10.27], [5.65, 2.37, 10.29], [5.14, 7.99, 4.37], [4.78, 7.66, 1.45], [6.16, 5.28, 0.27], [10.19, 8.15, 2.73], [10.38, 6.49, 1.02], [4.72, 9.35, 7.23], [3.24, 1.11, 0.53], [7.97, 9.2, 4.28], [3.98, 3.98, 1.61], [6.36, 5.7, 5.77], [4.46, 6.84, 9.07], [7.8, 0.84, 1.67], [1.49, 4.84, 5.58], [2.81, 4.37, 7.95], [9.3, 2.31, 3.68], [5.42, 2.68, 7.35], [2.73, 1.37, 7.21], [1.46, 2.0, 4.59], [5.2, 2.14, 2.66], [7.8, 9.6, 7.46], [0.19, 10.33, 8.03]]}}, "density": {"method": "The volume that VASP's r²SCAN+rVV10 gave after the learned potential's quench.", "known_error": "It was 4% from the measured density (root mean square) in 45 oxide glasses and dense films.", "g_per_cm3": 2.98}, "thermal_conductivity": {"method": "Calculated by the harmonic theory of Allen and Feldman, in r²SCAN+rVV10 without spin, by our plane-wave PAW DFT code. That relaxed the cell's atoms again at its volume, to 0.003 eV/Å, and found its force constants by perturbation theory, at 500 eV and Γ. They were interpolated to 4×4×4 wavevectors, with the long-ranged forces of the Born charges. A mode's diffusivity sums its couplings to the others by the heat flux, and we gave that sum's delta function a Gaussian's standard deviation of 1.5 meV, which is four spacings of the lower half of the modes. The modes have Bose–Einstein statistics, and the structure is frozen at every temperature. Anharmonicity, the long free paths of sound waves, any electrons' heat and a film's interfaces are left out.", "known_error": "It usually reads low, and it failed its check on films. For about 55 bulk oxide glasses at room temperature, it gave a median 0.8 of the measured value, and 0.65 to 1.1 for eight in ten. About a quarter of those were measured as diffusivities, which we multiplied by our own heat capacities. For 19 oxide and nitride films the median was 0.8 too, but that range was 0.5 to 1.6, and it predicted the changes between one laboratory's films no better than assuming none. In–Zn and In–Ga–Zn oxides read 0.45 to 0.75, and no oxide of Hf or Zr could be checked. Other temperatures are nearly unchecked, and the cold values can be much lower still, as Si₃N₄'s was at 100 K.", "cautions": ["Some of these results are doubtful; see the notes after them."], "at_300_k_w_per_m_k": 1.31, "along_x_y_and_z_at_300_k_w_per_m_k": [1.31, 1.29, 1.35], "by_temperature_w_per_m_k": {"100 K": 0.523, "150 K": 0.821, "200 K": 1.04, "250 K": 1.2, "300 K": 1.31, "400 K": 1.47, "500 K": 1.55, "600 K": 1.61}, "notes_on_the_results": {"cautions": ["In this cell, some interpolated modes away from Γ are imaginary, and are left out.", "In this cell, halving or doubling the Gaussian changes the value at 100 K by 14%."]}}, "dielectric_response": {"method": "Perturbation theory in r²SCAN+rVV10 by our DFT code, on a shifted 2×2×2 mesh, with the ions' part from the harmonic modes at Γ. One soft mode can dominate that part in a cell.", "known_error": "These weren't themselves checked against measurements. In 356 oxide cells both constants were a median 2% above those of a method in VASP, whose static constant erred by about 25% against measured oxides. That one was 1.6 to 1.8 times too high for five of nine films with much La or Zr, and only 0.4 to 0.6 of the four highest measured constants, those of Nb₂O₅, SrTa₂O₆, LaLuO₃ and a bismuth borate.", "electronic_dielectric_constant": 3.45, "static_dielectric_constant": 10.3, "mean_born_charges_e": {"Mg": 2.04, "N": -2.3, "O": -1.98, "Si": 3.16}}, "run_times": ["r²SCAN+rVV10 relaxation, perturbation theory with a field and Allen–Feldman sums in our DFT code (102 atoms): 417 s on 16 vCPUs (AMD EPYC)."]}